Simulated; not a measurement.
{"formula": "LaCr2P2", "space_group": "I4/mmm", "property": "electric field gradients and quadrupole couplings", "method": {"name": "r²SCAN", "program": "dft", "known_error": "In our tests on 74 crystals, none a known magnet or with a U, 83 quadrupole couplings lay typically 10% from the measured ones, but small ones can be far off, and in four salts with nearly degenerate d orbitals Fe's Mössbauer splittings were mostly 1.6 to 3 times too large."}, "notes": ["The gradients are for atoms at rest. Vzz is the tensor's principal value of largest size. A coupling is the size of eQVzz/h, for the isotope's tabulated quadrupole moment Q (Stone, IAEA, INDC(NDS)-0833, 2021).", "The gradients are those of the magnetic state, whose order, uneven filling of the orbitals or slight distortion can give a site a gradient or an asymmetry that the structure's symmetry forbids. Where it makes a site's atoms differ, the largest is given. An NQR line leaves out the hyperfine field of that order, which would split it.", "The remaining notes are on the crystal's structure and ground state.", "r²SCAN puts the magnetic metals Cr, Fe and Co too low in energy beside many of their compounds, so one that has been made can seem unstable, most of all where that element is among its competing phases.", "r²SCAN can give a metal moments that are too large, or that the real one lacks, and can choose the wrong order.", "r²SCAN's large moments on Cr made several metals' volumes over 5% too large in our tests."], "caution": "Some of these results are doubtful; see the notes after them.", "values": {"sites": {"La": {"Vzz_1e21_V_per_m2": -3.54, "asymmetry": 0.0, "Vzz_axis": "along c", "isotope": "139La", "quadrupole_coupling_size_MHz": 17.6, "highest_NQR_line_MHz": 3.78}, "Cr": {"Vzz_1e21_V_per_m2": 2.68, "asymmetry": 0.0, "isotope": "53Cr", "quadrupole_coupling_size_MHz": 9.71, "highest_NQR_line_MHz": 4.86}, "P": {"Vzz_1e21_V_per_m2": 2.79, "asymmetry": 0.0}}}, "structure": {"cell": {"a": 3.928, "c": 11.724}, "sites": [["La", "2a", 0, 0, 0], ["Cr", "4d", 0, 0.5, 0.25], ["P", "4e", 0, 0, 0.3673]], "relaxed_in": "r²SCAN", "starting_structure": "a calculated one from the Alexandria database"}, "ground_state": {"method": "r²SCAN", "program": "dft", "energy_above_hull_meV_per_atom": 20, "magnetic_order": "antiferromagnetic"}, "notes_on_the_results": {"notes": ["At Cr and P, a coarser mesh of k-points may change the gradient by up to a quarter, or by 0.04 × 10²¹ V/m² where it is small."]}, "run_times": {"this_property": ["r²SCAN single point with electric field gradients, 2 runs (10 atoms, spin-polarised): 16 s (1,014 k-points) and 26 s (2,250 k-points) on 16 vCPUs (AMD EPYC)."]}}